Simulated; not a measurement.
{"formula": "VW2Mn5B2", "space_group": "P4/mbm", "property": "Bader charges", "method": {"name": "r²SCAN, with Bader's analysis of the density", "program": "our DFT code", "known_error": "In our tests on over 100 crystals, our DFT code's and VASP's mean charges of an element differed by 0.01 e in the median, and by about 0.3 e at most, in perchlorates, where our DFT code's match a calculation with all the electrons."}, "notes": ["Sites are numbered by element in the order of the structure's list, and are given only where an element's atoms differ by 0.05 e or more.", "A Bader charge is not an oxidation state: in a salt it's usually smaller, and in an alloy it also counts how the atoms share the space.", "Our own script averages the atoms' charges, and gives any maximum of the density on a bond between two like atoms of a non-metal or metalloid to those atoms.", "Electrons between the atoms, as in an electride, count as an atom's unless the density has a maximum there.", "The values leave out spin–orbit coupling.", "The remaining notes are on the crystal's structure and ground state.", "r²SCAN can give a metal moments that are too large, or that the real one lacks, and can choose the wrong order."], "values": {"mean_charges_e": {"V": 0.82, "W": 0.52, "Mn": -0.01, "B": -0.9}, "charges_of_unlike_sites_e": {"Mn1": 0.15, "Mn2": -0.05}, "mean_basin_volumes_Å3": {"V": 9.5, "W": 14.4, "Mn": 10.5, "B": 8.2}}, "structure": {"cell": {"a": 8.599, "c": 2.905}, "sites": [["V", "2a", 0, 0, 0], ["W", "4g", 0.1763, 0.6763, 0], ["Mn", "2c", 0, 0.5, 0.5], ["Mn", "8j", 0.0675, 0.2143, 0.5], ["B", "4g", 0.3783, 0.8783, 0]], "relaxed_in": "r²SCAN", "starting_structure": "a calculated one from the Alexandria database"}, "ground_state": {"method": "r²SCAN", "program": "our DFT code", "energy_above_hull_meV_per_atom": 133, "magnetic_order": "ferrimagnetic"}, "run_times": {"this_property": ["Our DFT code, r²SCAN single point with Bader charges (20 atoms, 384 k-points, spin-polarised): 1.9 min on 16 vCPUs (Intel Xeon)."]}}